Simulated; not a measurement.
{"formula": "RbAuS", "space_group": "Cmcm", "property": "relaxed structure and formation energy", "method": {"name": "r²SCAN+rVV10", "program": "our DFT code", "known_error": "On compounds with a large volume per atom in our tests, it missed measured formation enthalpies by 0.06 eV per atom and volumes by 1.7% on average. Its competing phases and elements may have used one too. Put on one zero, their energies agreed within 0.13 meV per atom in nine of ten, but about one magnetic run in fifty ended in another state."}, "notes": ["A learned potential took the relaxation's first steps, and DFT finished it. No distortion of lower symmetry was looked for, except any that an order of spins or orbitals brings, so the crystal may be unstable against one.", "The values with spin–orbit coupling rest on a further run, with no atom moved. All the others leave it out. In our tests on six compounds, our DFT code and VASP differed by 0.01 eV per atom on average in the coupling's effect on the formation energy.", "The hull is built from a list of measured and predicted phases of these elements, in the same method. Most of those were relaxed by a learned potential and then loosely by DFT, which in a few left the potential's cell as it was.", "In our tests the cohesive energies of 22 transition metals missed by 0.4 eV per atom on average, and a compound carries its elements' errors in proportion.", "The formation energy is relative to bcc Rb, fcc Au and orthorhombic S₈.", "The gap in r²SCAN+rVV10 is typically 20 to 30% too narrow, by our tests.", "With spin–orbit coupling a gap in r²SCAN+rVV10 is usually too narrow, so it needn't be nearer the real one than the gap without."], "values": {"formation_energy_eV_per_atom": -0.853, "energy_above_hull_meV_per_atom": 0, "cohesive_energy_eV_per_atom": 3.43, "band_gap_eV": 2.27, "gap_is_direct": false, "least_direct_gap_eV": 2.52, "density_g_per_cm3": 6.05, "volume_Å3_per_atom": 28.8, "magnetic_order": "none", "formation_energy_with_spin_orbit_eV_per_atom": -0.841, "band_gap_with_spin_orbit_eV": 2.12, "least_direct_gap_with_spin_orbit_eV": 2.36, "dimensions_of_bonding": 3, "is_polar": false, "nearest_neighbours_Å": {"Au–S": 2.32, "Rb–S": 3.34}, "neighbours": {"Rb": "5 S (2 at 3.34, 1 at 3.41 and 2 at 3.54 Å) and 2 Au at 3.45 Å", "Au": "2 S at 2.32 Å (180° apart)", "S": "2 Au at 2.32 Å (89° apart) and 5 Rb (2 at 3.34, 1 at 3.41 and 2 at 3.54 Å) [distorted SAu₂Rb₅ pentagonal bipyramid]"}, "shortest_distances_of_other_pairs_Å": {"Au–Au": 3.25, "Rb–Rb": 3.83}, "lowest_mixture_of_other_formulas": [{"formula": "Rb4Au6S5", "space_group": "P-62c", "share_of_atoms": 0.714, "formation_energy_eV_per_atom": -0.715, "structure_is_from": "the Materials Project"}, {"formula": "Rb3AuS2", "space_group": "R-3c", "share_of_atoms": 0.286, "formation_energy_eV_per_atom": -1.095, "structure_is_by_analogy": true}], "energy_above_that_mixture_meV_per_atom": -29}, "measured": ["Measured at an unlisted temperature: a = 6.639 Å, b = 8.119 Å and c = 6.596 Å (Bronger and Kathage, Journal of Alloys and Compounds, 1992; COD 1510281). The relaxed volume is 2.8% smaller. In the measured cell, the relaxed fractional coordinates put every atom within 0.04 Å of its measured place.", "Measured: volume 29.63 Å³/atom (diffraction)."], "structure": {"cell": {"a": 6.547, "b": 8.117, "c": 6.502}, "sites": [["Rb", "4c", 0, 0.3756, 0.25], ["Au", "4a", 0, 0, 0], ["S", "4c", 0, 0.7962, 0.25]], "relaxed_in": "r²SCAN+rVV10", "before_relaxation": {"source": "a measured one from the Crystallography Open Database", "space_group": "Cmcm", "cell": {"a": 6.639, "b": 8.119, "c": 6.596}, "sites": [["Rb", "4c", 0, 0.3753, 0.25], ["Au", "4a", 0, 0, 0], ["S", "4c", 0, 0.8, 0.25]]}}, "notes_on_the_results": {"notes": ["Learned potentials relaxed some other structures of this formula and put them higher, and DFT didn't calculate them, so one may still be lower. The nearest are in space groups Pmma and Fddd, and are estimated to lie about 35 and 130 meV per atom higher.", "The relaxed crystal is itself among the listed phases, one from the Materials Project, and the Materials Project or the COD lists a sample in its space group.", "No moments survive from a start with parallel spins.", "The band gap is indirect, from the zone-boundary point k = (0, 1, 0) to a point near k = (0, 0.11, 0). The least direct gap lies at a point near k = (0, 0.11, 0). Here k is in the reciprocal axes of the conventional cell."]}, "run_times": {"relaxation_and_ground_state": ["Our DFT code, r²SCAN+rVV10 single point, 3 runs (6 atoms): from 5 s (36 k-points) to 11 s (60 k-points, spin-polarised) on 4 vCPUs (AMD EPYC), summing to 24 s.", "Our DFT code, r²SCAN+rVV10 relaxation, 2 runs (6 atoms, 60 k-points): 6 s (2 steps) and 11 s (6 steps) on 4 vCPUs (AMD EPYC).", "Our DFT code, r²SCAN+rVV10 single point with band energies, 4 runs (6 atoms, 60 k-points): from 6 s (bands at 10 k-points) to 9 s (bands at 76 k-points) on 4 vCPUs (AMD EPYC), summing to 29 s.", "Our DFT code, r²SCAN+rVV10+SOC single point with band energies (6 atoms, 36 k-points, bands at 13 k-points): 12 s on 4 vCPUs (AMD EPYC).", "Our DFT code, r²SCAN+rVV10+SOC single point with band energies (6 atoms, 36 k-points, with a search for the band edges over many further k-points): 7 s on 16 vCPUs (AMD EPYC).", "Together these used 7.3 vCPU-minutes."]}}